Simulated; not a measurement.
{"formula": "Mn3PSe8", "space_group": "R-3m", "property": "lattice thermal conductivity", "of": {"temperature_K": 600}, "method": {"name": "the phonons' Boltzmann equation with three-phonon, four-phonon and isotope scattering but none by electrons or spins, and wave-like tunnelling between branches, on forces from r²SCAN+rVV10", "program": "The DFT code, phono3py 4.13 and FourPhonon 1.3, with our own scripts for the force constants", "known_error": "In our test of r²SCAN+rVV10 near 300 K on 14 crystals of layers or chains, and none of molecules, it was typically a factor of 1.4 from the measured value, and mostly too high. None of those was a metal or a magnet, or held hydrogen."}, "notes": ["The crystal is taken as perfectly ordered, and any mixing of its elements on one kind of site, as in a solid solution, would usually lower the conductivity, and greatly if their masses differ widely.", "The conductivity is a mean over directions, for the perfect lattice as it is at 0 K, whether or not that survives to this temperature.", "The force constants were fitted to the forces in 46 randomly displaced supercells, without the long-range forces of Born charges, which need a gap.", "Across weak bonds the value is the least sure: in three layered crystals, other random supercells moved it by 11 to 24%, and the ratio of the best direction to the worst by up to 37%.", "The forces are those of the antiferromagnetic state that was calculated, at 0 K. Heat that the spins carry is left out, and so is their scattering of phonons. That scattering would lower the lattice's part, above all where the spins are disordered.", "The strongest bonds set the cubic forces' share, which says little of a loosely held atom.", "The carriers' medians are weighted by the heat that each mode carries, and that of the free path needn't be the product of the other two. These medians follow whichever modes still carry the heat, so more scattering can raise them.", "The carriers' speed along a direction is only its part that way, and the figures that name no direction are of the mean.", "Branches are counted from the lowest at each wavevector.", "The phonons' mesh has 729 wavevectors, and a listed mode's share of the heat is that of all its equivalent wavevectors together. The modes nearest Γ also stand for the longer waves that the mesh misses, so their shares, and those of the lowest frequencies, depend on the mesh.", "Tunnelling between branches is in the conductivity, and is left out of the shares of the heat and of the medians.", "An element's sites are numbered in the order in which the structure lists them.", "The heat capacity and the diffusivity too are the vibrations' alone.", "The supercells' electrons are smeared by 0.2 eV, which weakens any anomaly that comes from the Fermi surface.", "Wavevectors q are in the reciprocal axes of the conventional cell.", "The remaining notes are on the crystal's structure and ground state.", "r²SCAN+rVV10 can choose the wrong magnetic order, or give one to a crystal that really has none."], "caution": "The crystal's structure or ground state is in some doubt; see the notes after the results.", "structure": {"cell": {"a": 7.059, "c": 17.889}, "sites": [["Mn", "9d", 0.5, 0, 0.5], ["P", "3b", 0, 0, 0.5], ["Se", "6c", 0, 0, 0.2451], ["Se", "18h", 0.1665, 0.8335, 0.0894]], "relaxed_in": "r²SCAN+rVV10", "starting_structure": "a guess, made by putting other elements into another crystal's structure, and relaxing or resizing it with learned potentials"}, "values": {"conductivity_W_per_m_K": 7.0, "conductivity_by_axis_W_per_m_K": {"a": 10, "b": 10, "c": 1.0}, "isotopically_pure_conductivity_W_per_m_K": 7.1, "conductivity_in_100_nm_grains_W_per_m_K": 4.8, "conductivity_by_axis_within_one_100_nm_grain_W_per_m_K": {"a": 7.0, "b": 7.0, "c": 0.61}, "frequency_below_which_heat_is_carried_in_100_nm_grains_cm-1": {"50%": 63, "90%": 120}, "percent_of_heat_by_the_lowest_three_branches_in_100_nm_grains": 63, "lattice_thermal_diffusivity_mm2_per_s": 3.7, "isochoric_heat_capacity_MJ_per_m3_K": 1.9, "heat_carriers": {"median_free_path_nm": 37, "median_speed_km_per_s": 2.4, "median_lifetime_ps": 12, "percent_of_heat_capacity_that_carries_half_the_heat": 2.6}, "heat_carriers_along_the_best_direction": {"median_speed_km_per_s": 2.1, "median_lifetime_ps": 11, "percent_of_heat_capacity_that_carries_half_the_heat": 1.6}, "heat_carriers_along_the_worst_direction": {"median_speed_km_per_s": 1.3, "median_lifetime_ps": 30, "percent_of_heat_capacity_that_carries_half_the_heat": 0.17}, "frequency_below_which_heat_is_carried_cm-1": {"50%": 51, "90%": 111}, "percent_of_heat_by_frequency_cm-1": {"0 to 20": 7, "20 to 40": 30, "40 to 60": 22, "60 to 80": 15, "80 to 100": 12, "100 to 120": 7, "120 to 140": 4, "over 140": 4}, "percent_of_heat_by_branch": {"1": 19, "2": 23, "3": 30, "4": 6, "5": 5, "6": 2, "7 to 36": 15}, "modes_that_carry_the_most_heat": [{"branch": 3, "at": "q = (1/9, 0, 0)", "equivalent_wavevectors": 6, "frequency_cm-1": 29, "speed_km_per_s": 4.7, "lifetime_ps": 47, "percent_of_heat": 3.6}, {"branch": 3, "at": "q = (0, 1/9, 1/3)", "equivalent_wavevectors": 6, "frequency_cm-1": 30, "speed_km_per_s": 4.5, "lifetime_ps": 46, "percent_of_heat": 3.0}, {"branch": 3, "at": "q = (1/9, 0, 1/3)", "equivalent_wavevectors": 6, "frequency_cm-1": 31, "speed_km_per_s": 4.5, "lifetime_ps": 40, "percent_of_heat": 2.6}, {"branch": 3, "at": "q = (1/9, 1/9, 1/3)", "equivalent_wavevectors": 12, "frequency_cm-1": 50, "speed_km_per_s": 4.3, "lifetime_ps": 16, "percent_of_heat": 1.5}, {"branch": 2, "at": "q = (1/9, 0, 0)", "equivalent_wavevectors": 6, "frequency_cm-1": 19, "speed_km_per_s": 3.0, "lifetime_ps": 47, "percent_of_heat": 1.4}, {"branch": 3, "at": "q = (1/9, 1/9, 2/3)", "equivalent_wavevectors": 12, "frequency_cm-1": 51, "speed_km_per_s": 4.1, "lifetime_ps": 14, "percent_of_heat": 1.2}, {"branch": 2, "at": "q = (0, 1/9, 1/3)", "equivalent_wavevectors": 6, "frequency_cm-1": 20, "speed_km_per_s": 2.8, "lifetime_ps": 43, "percent_of_heat": 1.1}, {"branch": 2, "at": "q = (1/9, 1/9, 1/3)", "equivalent_wavevectors": 12, "frequency_cm-1": 33, "speed_km_per_s": 2.9, "lifetime_ps": 25, "percent_of_heat": 1.1}], "heat_capacity_weighted_anharmonic_linewidth_percent_of_frequency": 2.0, "cubic_forces_at_classical_thermal_displacements_percent_of_harmonic": 26, "four_phonon_percent_of_heat_carrying_phonons_scattering": 9, "tunnelling_percent_of_conductivity": 3}, "ground_state": {"method": "r²SCAN+rVV10", "program": "dft", "energy_above_hull_meV_per_atom": 34, "magnetic_order": "antiferromagnetic"}, "notes_on_the_results": {"notes": ["In r²SCAN+rVV10 the crystal has no gap, or one of under 0.1 eV. Heat that electrons carry, which is most of a good metal's, is left out, and so is their scattering of phonons. In our test, InAs, InSb and black phosphorus, whose calculated gaps are under 0.1 eV, came within 13% of their measured conductivities. Cu, TiC and θ-TaN came within 15% of the lattice's part in published calculations that have that scattering, but W was 4 times as high. Al was about 2 to 3.5 times as high as published even without it. TiN, HfN, TaC and NbC, which were checked for their high values, were 4 to 9 times as high as published lattice parts.", "The conductivity would be 12% higher without four-phonon scattering, and 9% lower in the relaxation-time approximation.", "Our own correction for the longest sound waves, which phono3py's mesh samples poorly, gives 7% of the conductivity.", "The grains' walls are taken to scatter every phonon. The conductivity in grains includes 0.23 W/(m K) of tunnelling, which was calculated again with the walls' scattering added to the modes' widths. The values by axis within one grain include tunnelling.", "Tunnelling isn't calculated again for the mean values without four-phonon scattering and with one isotope of each element, but is held at 0.23 W/(m K).", "By the fitted force constants, the lowest optical mode at Γ is 89 cm⁻¹, with 83% of its kinetic energy on Se (57% on Se2 and 26% on Se1); and the lowest mode of the waves that double the cell, at q = (0, 0, 3/2), is 21 cm⁻¹, moving the atoms mostly perpendicular to c, with 76% of its kinetic energy on Se (57% on Se2 and 19% on Se1) and 20% on Mn. Under 40 cm⁻¹ the fit can be off by tens of cm⁻¹, and can hide a weak instability. A mode can be low because its atoms are heavy, so these shares needn't show which atom is held most loosely.", "A separate calculation of its harmonic spectrum, by frozen waves, found no imaginary mode at its own wavevectors.", "The remaining notes are on the crystal's structure and ground state.", "Calculated moments can open a gap as narrow as this crystal's in one that is really a metal, as r²SCAN's do in TaSe₂, though a real gap may also be wider."]}, "run_times": {"this_property": ["Drawing of randomly displaced supercells: 2 s on 4 vCPUs (AMD EPYC).", "r²SCAN+rVV10 single point, 50 runs (spin-polarised): from 64 s (96 atoms, 2×2×2 k-mesh) to 4.4 min (120 atoms, 16 k-points) on 16 vCPUs (AMD EPYC), summing to 1.8 h.", "phono3py and FourPhonon, phonon Boltzmann transport with three-phonon scattering and randomly sampled four-phonon processes, after a fit of force constants to given forces (12 atoms, 729 three-phonon q-points): 5.6 min on 16 vCPUs (AMD EPYC).", "Together these used 30 vCPU-hours."]}}